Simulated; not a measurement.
{"formula": "CaZn2Sb2", "space_group": "P-3m1", "property": "point defect", "of": {"defect": "C on Sb's site"}, "method": {"name": "r²SCAN+rVV10 supercell at one k-point, searched from several starting structures in PBEsol, corrected for its size, and set against HSE06's band edges", "program": "VASP 6.6.1, with our DFT code for the band edges and the permittivity, and pydefect 0.10.1 for the correction", "known_error": "Twenty-four acceptors' levels were 0.26 eV from measured ones on average, and mostly too deep; formation energies were 0.5 eV off for Schottky and Frenkel pairs, nearly all in halides, and a like calculation of neutral oxygen vacancies was 0.8 eV off."}, "notes": ["Charges from +1 to −1 were calculated, in a supercell of 50 atoms whose images lie 10.7 Å apart. There, at one mean-value k-point, away from Γ, VASP relaxed eight defect structures with PBEsol, and then, with r²SCAN+rVV10, the best at each charge that the defect held. A relaxation stops, often at its first step in the second functional, once it is predicted to gain under 4 meV more in the first or 8 meV in the second, and that gain is counted. One that runs out of steps may have up to 50 meV left. The size correction (after Kumagai and Oba) uses a static permittivity of 19 to 22 by axis, from our DFT code's perturbation theory with r²SCAN. That functional gives this crystal a direct gap of only 0.16 eV, so the permittivity is a rough one, from a coarse k-mesh that avoids the points of high symmetry.", "Only the nearest neighbours are listed, so longer bonds may be left out.", "The remaining notes are on the crystal's structure and ground state.", "With spin–orbit coupling a gap in r²SCAN+rVV10 is usually too narrow, so it needn't be nearer the real one than the gap without."], "caution": "The crystal's structure or ground state is in some doubt; see the notes after the results.", "values": {"host_band_gap_eV": 0.5, "stable_charges": [0, -1], "transition_levels": [{"charges": "0/-1", "above_valence_band_eV": 0.01, "below_conduction_band_eV": 0.49, "kind": "shallow acceptor"}], "formation_energy_with_fermi_level_at_valence_band_top_eV": {"0": 2.57, "-1": 2.58}, "formation_energy_with_fermi_level_in_mid_gap_eV": 2.33, "growth_for_these_energies": {"favours_the_defect": "most", "chemical_potentials_from_elements_at_0_K_eV": {"C": 0.0, "Sb": -0.3}, "in_equilibrium_with": ["elemental C", "solid Ca₄Zn₅₁ from the Materials Project", "solid Ca₁₁Zn₆Sb₁₂ (structure by analogy)"]}}, "structure": {"cell": {"a": 4.42, "c": 7.413}, "sites": [["Ca", "1a", 0, 0, 0], ["Zn", "2d", "1/3", "2/3", 0.3684], ["Sb", "2d", "1/3", "2/3", 0.7422]], "relaxed_in": "r²SCAN+rVV10", "starting_structure": "a measured one from the Crystallography Open Database"}, "ground_state": {"method": "r²SCAN+rVV10", "program": "our DFT code", "energy_above_hull_meV_per_atom": 0, "magnetic_order": "none"}, "notes_on_the_results": {"notes": ["Aligned by the mean electrostatic potential, HSE06's valence-band top lies 0.13 eV below r²SCAN+rVV10's, and its conduction-band bottom 0.23 eV above r²SCAN+rVV10's, whose gap is 0.14 eV with the supercell's settings. Spin–orbit coupling is left out, and may narrow that gap by up to a few tenths of an eV. Unless it is said below, a deep level stays put while those edges move, so its depth changes by that edge's shift.", "The level (0/−1) is shallow: no deeper state of its hole was found by a search that began in PBEsol, and a hydrogen-like model with a calculated band mass of 0.27 free-electron masses binds it by under 0.01 eV.", "At a charge of −1, it has 4 Zn at 2.09 to 2.35 Å and 3 Ca at 2.87 Å, where Sb had 4 Zn at 2.68 to 2.77 Å and 3 Ca at 3.19 Å.", "The remaining notes are on the crystal's structure and ground state.", "In r²SCAN+rVV10, a gap as narrow as this crystal's is often half the real one, or less."]}, "run_times": {"this_property": ["Our DFT code, r²SCAN single point, 2 runs (5 atoms): 6 s (75 k-points) and 7 s (375 k-points) on 4 vCPUs (AMD EPYC).", "Our DFT code, r²SCAN single point with band energies, 3 runs (5 atoms, 240 k-points): from 7 s (bands at 3 k-points) to 18 s (bands at 139 k-points) on 4 vCPUs, summing to 33 s.", "Our DFT code, HSE06 single point (5 atoms, 144 k-points): 20 s on 16 vCPUs (AMD EPYC).", "Our DFT code, HSE06 single point with band energies (5 atoms, 144 k-points, bands at 4 k-points): 43 s on 16 vCPUs (AMD EPYC).", "Our DFT code, r²SCAN single point with band energies (5 atoms, 196 k-points, bands at 4 k-points): 7 s on 4 vCPUs (AMD EPYC).", "Our DFT code, r²SCAN DFPT permittivity and Born charges with their ground state (5 atoms, 75 k-points): 2.3 min on 4 vCPUs (AMD EPYC).", "Our DFT code, r²SCAN DFPT Γ-point phonons with their ground state (5 atoms, 75 k-points): 4.5 min on 4 vCPUs (AMD EPYC).", "pydefect, finite-size charge corrections, 7 runs: 2 s each on 4 vCPUs (AMD EPYC), summing to 14 s.", "Its runs, timed or not, include those on the perfect crystal, and any on an element, but not those behind its hull of competing phases."]}}